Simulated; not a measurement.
{"formula": "TiMnRh6", "space_group": "P4/mmm", "property": "Bader charges", "method": {"name": "r²SCAN, with Bader's analysis of the density", "program": "our DFT code", "known_error": "In our tests on over 100 crystals, our DFT code's and VASP's mean charges of an element differed by 0.01 e in the median, and by about 0.3 e at most, in perchlorates, where our DFT code's match a calculation with all the electrons."}, "notes": ["A Bader charge is not an oxidation state: in a salt it's usually smaller, and in an alloy it also counts how the atoms share the space.", "Our own script averages the atoms' charges, and gives any maximum of the density on a bond between two like atoms of a non-metal or metalloid to those atoms.", "Electrons between the atoms, as in an electride, count as an atom's unless the density has a maximum there.", "The remaining notes are on the crystal's structure and ground state.", "r²SCAN can give a metal moments that are too large, or that the real one lacks, and can choose the wrong order."], "values": {"mean_charges_e": {"Ti": 1.57, "Mn": 0.91, "Rh": -0.41}, "mean_basin_volumes_Å3": {"Ti": 8.8, "Mn": 9.9, "Rh": 15.4}}, "structure": {"cell": {"a": 5.392, "c": 3.816}, "sites": [["Ti", "1a", 0, 0, 0], ["Mn", "1c", 0.5, 0.5, 0], ["Rh", "2f", 0, 0.5, 0], ["Rh", "4k", 0.2502, 0.2502, 0.5]], "relaxed_in": "r²SCAN", "starting_structure": "a calculated one from the Alexandria database"}, "ground_state": {"method": "r²SCAN", "program": "our DFT code", "energy_above_hull_meV_per_atom": 4, "magnetic_order": "antiferromagnetic"}, "run_times": {"this_property": ["Our DFT code, r²SCAN single point with Bader charges (16 atoms, 400 k-points, spin-polarised): 27 s on 16 vCPUs (AMD EPYC)."]}}